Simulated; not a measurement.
{"formula": "K2TaO3F", "space_group": "I4mm", "property": "orbital make-up of the electronic states", "method": {"name": "r²SCAN, with Löwdin's projections of the states", "program": "our DFT code", "known_error": "In our tests on 61 crystals, our DFT code and VASP agreed within 0.05 eV on a centre and 1 point on a share nine times in ten, but another choice of orbitals often changes a share by 10 to 60% of itself, and typically moves a centre by 0.1 eV, or by 0.3 for an early metal's d and 0.7 for a metal's p."}, "notes": ["Our DFT code projects the states on free atoms' orbitals, made orthogonal by Löwdin's method, and our own script averages over energy, so counts and shares are approximate.", "A shell's centre is the mean energy of the middle 80% of its filled states, over all its element's atoms, and its marks are the means around their 10% and 90% points. Its count includes its share of the bonds, so a formally empty shell has one too.", "What a shell has below the lowest energy that is counted, as in the 2s bands of N, O and F, is left out, so its count can be short.", "Energies are from the valence-band top, and states are counted down to −12 eV, or −17 for K 3p. A shell may have gaps between its marks, so its centre is a mean and needn't be a level. Weight in a distant band can pull a mark far out, and the centre too.", "The shares of the highest filled and the lowest empty state are means over any states that are degenerate with them. Those within 0.3 eV can differ, since a flatter band nearby can outweigh that state.", "The rest of the states lies in shells that aren't named, such as most elements' outer s, or in no orbital, as between the atoms. Most metals' empty p shells aren't projected on, so their neighbours' counts and shares take in part of that weight.", "These states are calculated without spin–orbit coupling, which would split Ta 5d.", "The remaining notes are on the crystal's structure and ground state.", "The gap in r²SCAN is typically 20 to 30% too narrow, by our tests."], "values": {"filled_shells": {"K 3p": {"electrons_per_atom": 6.0, "centre_eV": -11.91, "lower_mark_eV": -12.1, "upper_mark_eV": -11.8}, "Ta 5d": {"electrons_per_atom": 2.4, "centre_eV": -3.62, "lower_mark_eV": -5.1, "upper_mark_eV": -2.1}, "O 2p": {"electrons_per_atom": 5.0, "centre_eV": -2.21, "lower_mark_eV": -4.5, "upper_mark_eV": -0.8}, "F 2p": {"electrons_per_atom": 5.7, "centre_eV": -3.56, "lower_mark_eV": -4.5, "upper_mark_eV": -2.4}}, "shares_within_0.3_eV_of_the_valence_band_top_percent": {"O 2p": 99, "the rest": 1}, "shares_within_0.3_eV_of_the_conduction_band_bottom_percent": {"Ta 5d": 96, "O 2p": 3, "the rest": 1}, "shares_of_the_highest_filled_state_percent": {"O 2p": 99, "the rest": 1}, "shares_of_the_lowest_empty_state_percent": {"Ta 5d": 99, "the rest": 1}}, "structure": {"cell": {"a": 3.95, "c": 13.702}, "sites": [["K", "2a", 0, 0, 0], ["K", "2a", 0, 0, 0.3084], ["Ta", "2a", 0, 0, 0.6465], ["O", "2a", 0, 0, 0.513], ["O", "4b", 0, 0.5, 0.1631], ["F", "2a", 0, 0, 0.809]], "relaxed_in": "r²SCAN", "starting_structure": "a calculated one, made by putting other elements into a structure from the Materials Project or the Crystallography Open Database and relaxing it with the learned potential PET-OMat"}, "ground_state": {"method": "r²SCAN", "program": "our DFT code", "energy_above_hull_meV_per_atom": 4, "magnetic_order": "none"}, "notes_on_the_results": {"notes": ["The highest energy at which K 3p holds most of the states is −11.71 eV, and the next band begins 6.20 eV above that."]}, "run_times": {"this_property": ["Our DFT code, r²SCAN single point with density of states (7 atoms, 7×7×7 k-mesh, 15×15×15 k-mesh for the density of states): 8 s on 16 vCPUs (AMD EPYC)."]}}